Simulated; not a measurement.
{"formula": "Na2CuAlAs2", "space_group": "Ibam", "property": "spin–orbit splittings at the band edges", "method": {"name": "r²SCAN with spin–orbit coupling", "program": "dft", "known_error": "In our tests on 11 semiconductors with no atom heavier than tellurium, r²SCAN's split-off energies were typically 5% under the measured ones (in Carrier and Wei, arXiv:cond-mat/0403409), while its gaps are usually too narrow, and its spin splittings have had only one test against measurement (Sakano et al., arXiv:1205.3005)."}, "notes": ["The bands, and so the gap, were made self-consistent with spin–orbit coupling, with no atom moved.", "The crystal has an inversion, which with time reversal keeps every level twofold, so no band's spins are split.", "The remaining notes are on the crystal's structure and ground state.", "The gap in r²SCAN is typically 20 to 30% too narrow, by our tests."], "values": {"r²SCAN_gap_without_the_coupling_eV": 1.12, "r²SCAN_gap_with_the_coupling_eV": 1.11, "valence_top_at": "Γ", "conduction_bottom_at": "Γ", "valence_spin_splitting_meV": 0, "valence_spin_splitting_coefficient_α_eV_Å": 0, "conduction_spin_splitting_meV": 0, "conduction_spin_splitting_coefficient_α_eV_Å": 0}, "structure": {"cell": {"a": 5.61, "b": 14.05, "c": 5.952}, "sites": [["Na", "8j", 0.2297, 0.1758, 0], ["Cu", "4a", 0, 0, 0.25], ["Al", "4b", 0.5, 0, 0.25], ["As", "8j", 0.2374, 0.3934, 0]], "relaxed_in": "r²SCAN", "starting_structure": "a guess, made by putting other elements into another crystal's structure, and relaxing or resizing it with learned potentials"}, "ground_state": {"method": "r²SCAN", "program": "dft", "energy_above_hull_meV_per_atom": 0, "magnetic_order": "none"}, "notes_on_the_results": {"notes": ["Without the coupling, neither edge is a threefold level that lies clear of the other bands, so no split-off energy is given."]}, "run_times": {"this_property": ["r²SCAN+SOC single point with band energies (12 atoms, 48 k-points, with a search for the band edges over many further k-points): 13 s on 16 vCPUs (AMD EPYC)."]}}